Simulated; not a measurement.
{"property": "capture of carriers at a defect's level", "host": "β-Ga₂O₃", "formula": "Ga2O3", "space_group": "C2/m", "defect": "Pd on a site of Ga", "symbol": "Pd_Ga", "level": "(0/-1)", "lies_on": "site 2 of Ga's 2 kinds (6 O at a mean 2.00 Å in the crystal)", "series": ["Capture at the levels of Pd_Ga in β-Ga₂O₃", "Capture at the (0/-1) level of Pd_Ga in β-Ga₂O₃, alone and with a neighbouring defect", "Capture at the (0/-1) level of defects on a site of Ga in β-Ga₂O₃", "Capture at the (0/-1) level of Pd on a cation's site, in several hosts"], "method": "Every value is calculated by DFT, and not measured, in our plane-wave PAW DFT code. Each is under its method's name: the screened hybrid HSE06; DD-r²SCAN, which is r²SCAN with a share of 1/ε∞ = 0.265 of unscreened exact exchange; the middle-range hybrid HISS; or plain r²SCAN, whose gap is too narrow. The cell has 170 sites, on r²SCAN's lattice, with one mean-value k-point and smooth cutoffs centred on 510 eV (HSE06 and HISS) and 540 eV (DD-r²SCAN and r²SCAN). Each charge's start came from a search of many sites, shapes and spins in r²SCAN and HSE06. HSE06 relaxed those starts. To find two states that a downhill path joins, one charge's structure is then given the other charge and relaxed. Each method relaxed both states at those spins, and followed each along the line through the minima, with closed shells kept unpolarised. Lower electronic states were searched for at both minima's structures, and not at the other points. The points take a looser SCF tolerance than the default, which moved a test's energy by under 0.2 meV. Where the carrier leaves its orbital on the defect, the difference of the two curves is extended as a straight line. Levels have Kumagai and Oba's correction (Phys. Rev. B 89, 195205), and count from that method's own band edges. The ions beyond the cell are added, as a second vibration that a point charge displaces, to the relaxation energies, Huang–Rhys factors, light, barriers and cross-sections. Cross-sections follow Alkauskas, Yan and Van de Walle (Phys. Rev. B 90, 075202), on each method's anharmonic curves. All take HSE06's electron–phonon coupling with the bands within 26 meV of the edge, uncorrected for the cell's charge, and a point charge's Sommerfeld factor at HSE06's harmonic mean mass. That analysis is by our own code. There is no spin–orbit coupling, dispersion term, vibrational entropy or narrowing of the gap by vibrations.", "lab_check": {"result": "This kind missed most of the marks that were set before it was compared with measurements. Only its levels passed. The figures are HSE06's, mostly for Si, Ge and GaN, and no gate oxide or silicon nitride was checked.", "levels": "Passed in HSE06 and DD-r²SCAN, and missed in the other two. 55 of 57 were found, and missed by 0.13 eV on average (10% of the gap), and by up to 0.67. DD-r²SCAN's missed by 0.13, HISS's by 0.18 and r²SCAN's by 0.28. Differences within a host missed by 0.14 eV, which is 90% of their mean size, though those over 0.2 eV had the right sign in 93% of pairs. The only three in oxides (Ga₂O₃ and ZnO) were all about 0.4 eV too shallow (34 to 71% of their depth). HSE06's gaps of GaN and AlN are 8% too narrow, and the other hybrids' 5 to 16% too wide. Oxides' gaps may be further off.", "relaxation_energies": "Missed. 20 were too large by 0.17 eV on average (53% of the measured mean), as an offset and not a factor, and the other hybrids' were larger still. In GaN about 0.07 eV of that comes from how the measured ones are defined. Changes within a host were good to 28%, and those over 0.1 eV had the right sign in 96% of pairs. Ten phonon energies were 37% too low, largely as they leave out the ions beyond the cell.", "light": "Missed. All 16 energies were too low, by 0.45 eV on average (17%; DD-r²SCAN's missed by 12% and HISS's by 11%) and by up to 1.3 in ZnO, though changes over 0.2 eV within a host all had the right sign. Ten widths in GaN were within 11% on average, but their order was unreliable.", "cross_sections": "Missed badly. 30 of 44 got a value. The 16 that release under three times their relaxation energy were off by a median factor of 10, and by up to 10⁵. The other 14 were off by a median factor of about 6,000, and by up to 10¹⁰ or more, nearly all too low, as were all 7 at attractive centres.", "barriers": "Missed. The cross-sections' own had a value for only 11, which missed by 0.02 eV on average, or as much as their size. Of the 16 classical barriers on the curves, 8 were under 0.1 eV, and the rest were 0.12 to 2.3 eV. So a high barrier or a small cross-section here doesn't show that the real capture is slow."}, "known_error": "A random sample, of 69 levels of 25 defects, was repeated in HSE06 in a cell about twice as large, at one k-point. In gaps over 2 eV the levels moved by 0.3% of the gap on average, the relaxation energies by 1.5% of their mean and the barriers by 5% of theirs. In narrower gaps those were 1.3%, 7% and 27%, the last mostly in a few cases. Cross-sections typically moved under twofold, but at worst by over 10⁵ (in Ge). By the later, fuller set of those repeats, about one in nine distances between the minima, and one in seven Huang–Rhys factors, moved by 10% or more. Searching 26 crossings in all coordinates changed their barriers by about 20% of their mean, and lowered 5 by over 0.1 eV. In a small cell, VASP's HSE06 repeated 172 sums of the two relaxation energies to 0.3% of their mean in the wider gaps, and to 0.5% in the narrower. In one more it ended in another electronic state, and was 55% higher. A barrier that rests on an extended curve is rough. Searching 47 defects again, with three times the random moves, found a state that was over 0.1 eV lower at 5 of their 154 stable charges (3%), all in oxides.", "definitions": "Q is the mass-weighted distance along the straight line from the higher charge's minimum (x = 0) to the lower's (x = 1). A charge's relaxation energy is its energy at the other's structure above its own minimum. Its phonon energy is from the cell's curvature along Q about that minimum, and its Huang–Rhys factor counts the phonons in its relaxation. A barrier on the curves is the least classical energy at which the two states meet, with the carrier at its band's edge. Tunnelling or a crossing off the line can make a real activation energy far lower, and a repulsive centre's field adds to it. Marcus's is (released − λ)²/4λ, for the mean relaxation energy λ, where the two are within twofold. A capture is inverted if it releases more than the final charge's relaxation energy. Light's energies are vertical ones, between the level and that band's edge. They're given where they lie in the gap and both charges keep the carrier on the defect, and don't show that it glows. A width is at half height, for a Gaussian. It takes one vibration along the line for all those in the cell, and so is narrower than they would give wherever soft and stiff ones both take part. A cross-section is for direct capture by many phonons alone, into one final structure, and is the coefficient over √(3kT/m), with the density-of-states mass. It leaves out capture through excited or hydrogen-like states, other vibrations, Auger capture and light, so a real one can be far larger. The carrier is taken to be in its band, though many oxides trap holes by themselves. A host's atom between the sites, with an empty site beside it, has sometimes just swung aside by about 1 Å, with its bonds whole. A small v is a vacancy.", "notes_with_values_in_HSE06_unless_they_name_another_method": ["In this host HSE06 traps a hole with no defect, about 0.24 eV from its band's edge. So a defect binds one only by as much as its level is deeper than that."], "band_gap_eV": {"HSE06": 4.21, "DD-r²SCAN": 5.54, "HISS": 5.39, "r²SCAN": 3.02}, "level_above_valence_band_eV": {"HSE06": 3.15, "DD-r²SCAN": 3.51, "HISS": 3.52, "r²SCAN": 2.44}, "distance_between_the_minima_u½Å": {"HSE06": 2.01, "DD-r²SCAN": 2.05, "HISS": 2.08, "r²SCAN": 1.91}, "longest_move_of_an_atom_Å": {"HSE06": 0.19, "DD-r²SCAN": 0.19, "HISS": 0.2, "r²SCAN": 0.18}, "part_of_each_relaxation_energy_from_ions_beyond_the_cell_eV": 0.3, "states": [{"charge": 0, "net_spin_μB": 1, "structure_in_HSE06": "One Pd lies on a 6-fold site of Ga, with 6 O at 1.99 to 2.23 Å.", "relaxation_energy_eV": {"HSE06": 1.23, "DD-r²SCAN": 1.3, "HISS": 1.37, "r²SCAN": 1.07}, "phonon_energy_meV": {"HSE06": 48, "DD-r²SCAN": 49, "HISS": 50, "r²SCAN": 46}, "Huang_Rhys_factor": {"HSE06": 23.0, "DD-r²SCAN": 24.0, "HISS": 25.0, "r²SCAN": 20.0}}, {"charge": -1, "net_spin_μB": 2, "structure_in_HSE06": "One Pd lies on a 6-fold site of Ga, with 6 O at 2.12 to 2.24 Å.", "relaxation_energy_eV": {"HSE06": 1.31, "DD-r²SCAN": 1.4, "HISS": 1.47, "r²SCAN": 1.14}, "phonon_energy_meV": {"HSE06": 43, "DD-r²SCAN": 44, "HISS": 45, "r²SCAN": 42}, "Huang_Rhys_factor": {"HSE06": 27.0, "DD-r²SCAN": 29.0, "HISS": 30.0, "r²SCAN": 24.0}}], "electron_capture": {"reaction": "Pd_Ga(0) + e⁻ → Pd_Ga(-1)", "centre": "neutral", "energy_released_eV": {"HSE06": 1.06, "DD-r²SCAN": 2.03, "HISS": 1.87, "r²SCAN": 0.58}, "barrier_on_the_curves_eV": {"HSE06": 0.01, "DD-r²SCAN": 0.07, "HISS": 0.03, "r²SCAN": 0.07}, "Marcus's_barrier_eV": {"HSE06": 0.01, "DD-r²SCAN": 0.09, "HISS": 0.04, "r²SCAN": 0.06}, "emitted_light_eV": {"DD-r²SCAN": 0.64, "HISS": 0.41}, "absorbed_light_that_frees_the_carrier_eV": {"HSE06": 2.29, "DD-r²SCAN": 3.33, "HISS": 3.25, "r²SCAN": 1.66}, "direct_multiphonon_cross_section_at_300_K_cm²": {"HSE06": 7.4e-16, "DD-r²SCAN": 2.2e-16, "HISS": 6.2e-16, "r²SCAN": 9.2e-17}, "its_range_among_the_hybrids_in_decades": 0.5, "in_HSE06": {"coupling_eV_per_u½Å": 0.017, "coupling_taken_at": "Pd_Ga(-1)", "Sommerfeld_factor_at_300_K": 1.0, "coefficient_at_300_K_cm³_per_s": 1.7e-08, "cross_section_cm²": {"150 K": 1.1e-15, "450 K": 5.6e-16}, "its_activation_energy_near_300_K_eV": -0.02}}, "hole_capture": {"reaction": "Pd_Ga(-1) + h⁺ → Pd_Ga(0)", "centre": "attractive", "energy_released_eV": {"HSE06": 3.15, "DD-r²SCAN": 3.51, "HISS": 3.52, "r²SCAN": 2.44}, "barrier_rests_on_an_extended_curve_in": "HSE06, DD-r²SCAN, HISS and r²SCAN", "Marcus's_barrier_eV": {"HSE06": 0.7, "DD-r²SCAN": 0.87, "HISS": 0.77, "r²SCAN": 0.4}, "emitted_light_eV": {"HSE06": 1.92, "DD-r²SCAN": 2.21, "HISS": 2.14, "r²SCAN": 1.37}, "its_width_at_0_K_eV": {"HSE06": 0.55, "DD-r²SCAN": 0.57, "HISS": 0.58, "r²SCAN": 0.52}, "absorbed_light_that_frees_the_carrier_eV": {"DD-r²SCAN": 4.91, "HISS": 4.98}, "doubts_on_the_cross_section": "An attractive centre often captures much faster through its hydrogen-like states.", "direct_multiphonon_cross_section_at_300_K_cm²": {"HSE06": 5.1e-22, "DD-r²SCAN": 7.7e-24, "HISS": 6e-23, "r²SCAN": 6.2e-19}, "its_range_among_the_hybrids_in_decades": 1.8, "in_HSE06": {"coupling_eV_per_u½Å": 0.007, "coupling_taken_at": "Pd_Ga(0)", "Sommerfeld_factor_at_300_K": 28.0, "coefficient_at_300_K_cm³_per_s": 3.1e-15, "cross_section_cm²": {"150 K": 7.5e-23, "450 K": 6.3e-21}, "its_activation_energy_near_300_K_eV": 0.13}}, "agreement_between_methods": {"the_level_lies": {"in the gap's upper half": "HSE06, DD-r²SCAN, HISS and r²SCAN"}, "the_lower_barrier_on_the_curves_is": {"the electron's": "HSE06, DD-r²SCAN, HISS and r²SCAN"}, "the_electron's_capture_is": {"not inverted": "HSE06 and r²SCAN", "inverted": "DD-r²SCAN and HISS"}, "the_hole's_capture_is": {"inverted": "HSE06, DD-r²SCAN, HISS and r²SCAN"}, "range_of_λ_among_the_hybrids_as_percent_of_its_mean": 11}, "atoms_in_HSE06": {"orbital_that_takes_the_carrier": "By Löwdin's projections at x = 0.5 and one k-point, which can make like atoms differ, it has 52% on Pd1 (mostly d), 12% on O2 (mostly p), 10% on O1 (mostly p), 10% on O3 (mostly p) and 8% on O4 (mostly p), and 0% on the half of the atoms that is furthest from the defect.", "bonds_and_near_distances_that_change_most_Å_from_0_to_-1": ["O2–Pd1 1.995 → 2.175", "O4–Pd1 2.061 → 2.233", "O3–Pd1 2.017 → 2.164", "O1–Pd1 1.995 → 2.121", "O2–Ga2 2.125 → 2.029", "Ga1–O4 2.102 → 2.022"], "columns": "atom | place at x = 0, in Å from the defect's middle | move to x = 1, in Å | moments at x = 0 and 1, in μB | Bader charges likewise", "nearest_atoms": ["Pd1 | 0.00 0.00 0.00 | 0.00 -0.01 -0.04 | 0.62 1.41 | 1.37 1.10", "O1 | -1.94 0.00 -0.45 | -0.13 -0.01 -0.02 | 0.01 0.07 | -1.23 -1.29", "O2 | 1.89 -0.02 0.63 | 0.14 0.01 0.11 | 0.01 0.09 | -1.21 -1.30", "O3 | 0.35 -1.58 -1.21 | 0.11 -0.14 -0.09 | 0.03 0.10 | -1.21 -1.28", "O4 | -0.16 1.56 1.34 | 0.02 0.12 0.07 | 0.03 0.08 | -1.24 -1.30", "O5 | 0.44 1.68 -1.30 | 0.02 0.01 0.00 | 0.15 0.10 | -1.25 -1.28", "O6 | -0.15 -1.69 1.45 | 0.01 0.00 -0.03 | 0.12 0.08 | -1.29 -1.30", "Ga1 | 0.01 3.08 -0.10 | -0.01 -0.03 0.03 | 0.00 0.00 | 2.05 2.05", "Ga2 | 1.72 -1.57 2.07 | 0.01 0.03 -0.03 | 0.00 0.00 | 2.05 2.05"]}, "curves_in_HSE06": {"columns": "x | Q in u½Å | the cell's energy in eV above its own minimum, of Pd_Ga(0) | of Pd_Ga(-1). Brackets mark a point that the curve leaves out, as one charge's electrons are changing their state there or before it, and a dash one that wasn't obtained.", "points": ["-1.34 | -2.69 | 2.629 | –", "-1.02 | -2.05 | 1.425 | –", "-0.70 | -1.40 | 0.624 | –", "-0.36 | -0.73 | 0.160 | (1.908)", "0.00 | 0.00 | 0.000 | 1.010", "0.25 | 0.50 | 0.068 | 0.551", "0.50 | 1.00 | 0.259 | 0.238", "0.75 | 1.51 | 0.556 | 0.058", "1.00 | 2.01 | 0.932 | 0.000", "1.39 | 2.79 | (1.549) | 0.128", "1.84 | 3.71 | – | 0.580", "2.34 | 4.70 | – | 1.378", "2.88 | 5.79 | – | 2.577"]}, "host_crystal": {"primitive_cell_Å": ["0.0000 3.0398 0.0000", "-1.3888 0.0000 5.6410", "6.1283 -1.5199 0.0022"], "supercell_matrix": [[-2, -2, -1], [-4, 1, 0], [1, -1, -2]], "nearest_image_Å": 12.6, "means_over_directions_in_r²SCAN": {"optical_permittivity": 3.78, "static_permittivity": 11.0, "mean_longitudinal_optical_phonon_meV": 80}, "masses_of_one_band_and_valley_in_HSE06": {"electron": {"density_of_states": 0.27, "harmonic_mean": 0.27}, "hole": {"density_of_states": 3.7, "harmonic_mean": 3.6}}}, "run_times": ["HSE06 relaxation and search for lower electronic states in our DFT code, 3 runs (170 atoms): 25 to 37 s each on one H100.", "HSE06 in our DFT code: both charges' relaxations, the points of both curves, and the searches for lower electronic states (170 atoms): 242 s on one H100.", "HSE06 relaxation of the perfect supercell, and band edges in the primitive cell, in our DFT code (170 atoms): 19 s on one H200.", "HSE06 electron–phonon couplings with the band edges in our DFT code (170 atoms): 211 s on one H100.", "DD-r²SCAN in our DFT code: both charges' relaxations, the points of both curves, and the searches for lower electronic states (170 atoms): 292 s on one H100.", "DD-r²SCAN relaxation of the perfect supercell, and band edges in the primitive cell, in our DFT code (170 atoms): 17 s on one H200.", "HISS in our DFT code: both charges' relaxations, the points of both curves, and the searches for lower electronic states (170 atoms): 285 s on one H100.", "HISS relaxation of the perfect supercell, and band edges in the primitive cell, in our DFT code (170 atoms): 51 s on one H200.", "r²SCAN in our DFT code: both charges' relaxations, the points of both curves, and the searches for lower electronic states (170 atoms): 1,053 s on 32 vCPUs (AMD EPYC 9755).", "r²SCAN relaxation of the perfect supercell, and band edges in the primitive cell, in our DFT code (170 atoms): 20 s on 32 vCPUs (AMD EPYC)."]}